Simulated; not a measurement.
{"formula": "Sr2Cu3Ga2", "space_group": "C2/m", "property": "optical response and colour of a metal", "method": {"name": "r²SCAN", "program": "dft", "known_error": "In our tests on 21 metals, its reflectance near 633 nm missed the measured one by 4 percentage points in the median, but by 19 to 28 in copper, TiN and AuAl₂, and in an earlier test by 38 in VN."}, "notes": ["The spectrum is that of independent particles, without local fields or spin–orbit coupling. The free electrons' damping isn't calculated, but taken as 0.1 eV. The transitions between bands are smeared by 0.1 eV, and their lifetimes, which would smooth peaks and dips, are left out.", "A reflectance is a flat surface's at normal incidence, and the colour is that of its mirror reflection in daylight. They and ε are means over polarisations. The film is free-standing and has that mean ε, and the sunlight is AM1.5G. The sphere is far smaller than the wavelength, and a value for a range is a mean over photon energy.", "r²SCAN puts the filled d bands of Cu too high, so any transitions from them begin too low, in a true metal by some tenths of an eV.", "The lowest plasmon is taken as the first energy at which ε₁ rises through zero with an ε₂ under 2, or under 5 if that zero is sharp. The strongest peak of energy loss can lie far higher. Over 8 eV ε₁ often grazes zero, so the plasmon can be many eV wide, and another zero could have counted. Its energy hasn't been tested against measurement."], "structure": {"cell": {"a": 11.492, "b": 4.08, "c": 7.242, "beta": 119.98}, "sites": [["Sr", "4i", 0.3703, 0, 0.2451], ["Cu", "2a", 0, 0, 0], ["Cu", "4i", 0.163, 0, 0.4146], ["Ga", "4i", 0.3617, 0, 0.789]], "relaxed_in": "r²SCAN", "starting_structure": "a calculated one from the Alexandria database"}, "values": {"unscreened_plasma_energy_of_free_electrons_eV": 3.96, "least_unscreened_plasma_energy_over_polarisations_eV": 2.38, "polarisation_of_plasmon_and_onset": "in the direction in which the crystal conducts best", "lowest_plasmon_eV": 11.51, "interband_onset_eV": null, "reflectance_percent": {"450 nm": 48, "550 nm": 55, "633 nm": 56, "650 nm": 56}, "permittivity_at_633_nm": {"ε1": -4.3, "ε2": 13}, "interband_ε2": {"0.5 eV": 68, "0.75 eV": 49, "1 eV": 36, "1.25 eV": 21, "1.5 eV": 15, "2 eV": 12, "3 eV": 7.9, "5 eV": 4.8}, "plasmonic_quality_−ε1/ε2_at_633_nm": 0.34, "colour_CIELAB": {"L*": 79, "a*": -1, "b*": 6, "C*": 6}, "sunlight_absorbed_by_an_opaque_piece_percent": 40, "daylight_through_a_10_nm_film_percent": 35, "width_of_hyperbolic_range_eV": 0.0, "absorption_of_a_small_sphere_in_water_um2_per_um3": {"400 to 700 nm": 24, "700 to 1350 nm": 5.8}, "mean_interband_ε2_from_800_to_2500_nm": 36}, "ground_state": {"method": "r²SCAN", "program": "dft", "energy_above_hull_meV_per_atom": 94, "magnetic_order": "none"}, "notes_on_the_results": {"notes": ["The free electrons' plasma energy is 3.96 eV (5.4 along b, 3.4 at 55° from c and 2.4 at 25° from a). The plasmon is given for light polarised in the direction in which the crystal conducts best. With the transitions between bands, the lowest plasmon lies at 11.51 eV, where that polarisation's ε₁ rises through zero and ε₂, with the free electrons' part, is 0.68.", "For light polarised in the direction in which the crystal conducts best, the ε₂ of the transitions between bands is already over 1 at 0.3 eV, the lowest energy that is looked at, so no onset is given. A clear window, in which it stays under 1 just above the plasmon, is looked for only where the plasmon lies under 5 eV.", "At 633 nm, by axis, ε is −9.5 + 9.8i along b, −6.0 + 17i nearly perpendicular to the ab plane and 2.7 + 11i at 9° from a. Depending on the polarisation, the reflectance runs from 40 to 67%, a contrast of 27 points.", "The absorption of a small sphere of it in water has no strong, clear peak between 0.5 and 5 eV, but rises to 94 μm² per μm³ by 5 eV. The sphere's plasmon needs ε₁ near −3.5 and a small ε₂.", "From 0.75 eV to 5.57 eV, ε₁ is negative for one polarisation and positive for another, and that is the widest of several such stretches. But to count as hyperbolic it has to be larger in size than ε₂ in both, and no such range is 0.05 eV wide. Within that stretch it comes nearest at 1.48 eV, where ε is −19 + 13i along b and 4.6 + 13i at 21° from a."]}, "run_times": {"this_property": ["r²SCAN single point with independent-particle optics (7 atoms, 432 k-points, 216-point k-mesh for the optics, 106 bands, k·p interpolation between the k-points): 92 s on 4 vCPUs (AMD EPYC)."]}}